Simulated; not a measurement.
{"formula": "Pd8Au2Se", "space_group": "Imm2", "property": "electric field gradients and quadrupole couplings", "method": {"name": "r²SCAN", "program": "dft", "known_error": "These runs use's own PAW data, which differ from the ground state's."}, "notes": ["The gradients are for atoms at rest. Vzz is the tensor's principal value of largest size. A coupling is the size of eQVzz/h, for the isotope's tabulated quadrupole moment Q (Stone, IAEA, INDC(NDS)-0833, 2021). A site's number counts its element's sites in the structure's order.", "Spin–orbit coupling is left out, which can move the gradients at and beside Au. In our tests it moved some heavy elements' by next to nothing, and Bi's in Bi₂Se₃ by over half."], "caution": "Some of these results are doubtful; see the notes after them.", "structure": {"cell": {"a": 5.68, "b": 13.319, "c": 4.702}, "sites": [["Pd", "4c", 0.2584, 0, 0], ["Pd", "4d", 0, 0.1853, 0.0295], ["Pd", "8e", 0.2435, 0.3648, 0.0339], ["Au", "4d", 0, 0.3159, 0.5322], ["Se", "2a", 0, 0, 0.41]], "relaxed_in": "r²SCAN", "starting_structure": "a calculated one from the Alexandria database"}, "values": {"sites": {"Pd1": {"Vzz_1e21_V_per_m2": null}, "Pd2": {"Vzz_1e21_V_per_m2": null}, "Pd3": {"Vzz_1e21_V_per_m2": null}, "Au": {"Vzz_1e21_V_per_m2": 0.78, "asymmetry": 0.33, "Vzz_axis": "towards a neighbouring Pd", "isotope": "197Au", "quadrupole_coupling_size_MHz": 10.4, "highest_NQR_line_MHz": 5.27}, "Se": {"Vzz_1e21_V_per_m2": 3.25, "asymmetry": 0.57}}}, "ground_state": {"method": "r²SCAN", "program": "dft", "energy_above_hull_meV_per_atom": 42, "magnetic_order": "none"}, "notes_on_the_results": {"notes": ["In 10²¹ V/m², Vzz comes out as +7.04 (asymmetry 0.27) at Pd1, +4.12 (asymmetry 0.00) at Pd2 and +7.09 (asymmetry 0.09) at Pd3. That isn't given as a value, since it's what is left of large parts that cancel, on which our codes have disagreed.", "At Au, a coarser mesh of k-points changes the gradient by 14%.", "By Löwdin's projections in the DFT code, Au's d orbitals hold 9.74 electrons, and dxy + dx²−y² − (dxz + dyz)/2 − dz² is −0.01, with z along the axis of Vzz. These counts move charge from anions to cations, so they compare only between sites with like neighbours, and to about 0.03 electron. A positive imbalance makes Vzz more positive, but uneven p orbitals, which aren't counted, often outweigh it.", "The gradient at Au is less sure than the known error says. Those of linear gold(I) were 11 to 38% too small, and those of square-planar gold(III) up to 1.9 mm/s off, most of all where the measured one is near zero.", "At Se, a coarser mesh of k-points may change the gradient by up to a quarter, or by 0.04 × 10²¹ V/m² where it is small."]}, "run_times": {"this_property": ["r²SCAN single point with electric field gradients (11 atoms, 1,125 k-points): 4.6 min on 4 vCPUs (Intel Xeon).", "r²SCAN single point with electric field gradients on a coarser k-mesh as a check (11 atoms, 480 k-points): 99 s on 4 vCPUs (Intel Xeon).", "r²SCAN single point (11 atoms, 480 k-points): 2.2 min on 4 vCPUs (Intel Xeon).", "Together these used 34 vCPU-minutes."]}}